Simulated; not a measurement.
{"formula": "Ba6PtAgAu2", "space_group": "R3", "property": "orbital make-up of the electronic states", "method": {"name": "r²SCAN, with Löwdin's projections of the states", "program": "our DFT code", "known_error": "In our tests on 61 crystals, our DFT code and VASP agreed within 0.05 eV on a centre and 1 point on a share nine times in ten, but another choice of orbitals often changes a share by 10 to 60% of itself, and typically moves a centre by 0.1 eV, or by 0.3 for an early metal's d and 0.7 for a metal's p."}, "notes": ["Our DFT code projects the states on free atoms' orbitals, made orthogonal by Löwdin's method, and our own script averages over energy, so counts and shares are approximate.", "A shell's centre is the mean energy of the middle 80% of its filled states, over all its element's atoms, and its marks are the means around their 10% and 90% points. Its count includes its share of the bonds, so a formally empty shell has one too.", "Energies are from the Fermi level, and states are counted down to −12 eV, or −17 for Ba 5p. A shell may have gaps between its marks, so its centre is a mean and needn't be a level. Weight in a distant band can pull a mark far out, and the centre too.", "Densities of states are of both spins, and are converged to about 5%, except beside narrow peaks and in dips. Those at the Fermi level are averaged over about 0.1 eV, so beside a steep edge they take in its tail.", "The rest of the states lies in shells that aren't named, such as most elements' outer s, or in no orbital, as between the atoms. Most metals' empty p shells aren't projected on, so their neighbours' counts and shares take in part of that weight.", "The empty d shell of Ba is projected on for the shares, and not for the counts.", "The d shell of Ba is wide enough to take in part of the neighbours' states, so its weight at the Fermi level can be too high.", "These states are calculated without spin–orbit coupling, which would split Au 5d, Ba 5p and Pt 5d."], "structure": {"cell": {"a": 8.122, "c": 22.843}, "sites": [["Ba", "9b", 0.0038, 0.3238, 0], ["Ba", "9b", 0.0055, 0.6919, 0.8396], ["Pt", "3a", 0, 0, 0.923], ["Ag", "3a", 0, 0, 0.4221], ["Au", "3a", 0, 0, 0.2527], ["Au", "3a", 0, 0, 0.7454]], "relaxed_in": "r²SCAN", "starting_structure": "a calculated one from the Alexandria database"}, "values": {"filled_shells": {"Ba 5p": {"electrons_per_atom": 6.0, "centre_eV": -14.39, "lower_mark_eV": -14.6, "upper_mark_eV": -14.3}, "Pt 5d": {"electrons_per_atom": 9.5, "centre_eV": -2.98, "lower_mark_eV": -3.1, "upper_mark_eV": -2.9}, "Ag 4d": {"electrons_per_atom": 9.9, "centre_eV": -5.01, "lower_mark_eV": -5.0, "upper_mark_eV": -4.9}, "Au 5d": {"electrons_per_atom": 9.9, "centre_eV": -4.74, "lower_mark_eV": -4.9, "upper_mark_eV": -4.6}}, "states_at_the_fermi_level_per_eV_per_atom": 0.64, "mean_states_per_eV_per_atom_in_ranges_from_the_fermi_level": {"−1.5 to 0 eV": 0.47, "−0.3 to 0 eV": 0.55, "0 to 0.3 eV": 0.66, "0 to 1.5 eV": 1.23}, "shares_at_the_fermi_level_percent": {"Ba 5d": 62, "Pt 5d": 1, "Au 5d": 1, "the rest": 36}, "states_at_the_fermi_level_per_eV_per_atom_of_its_element": {"Ba 5d": 0.65, "Pt 5d": 0.056, "Ag 4d": 0.015, "Au 5d": 0.02}}, "ground_state": {"method": "r²SCAN", "program": "our DFT code", "energy_above_hull_meV_per_atom": 36, "magnetic_order": "none"}, "notes_on_the_results": {"notes": ["Within 1.5 eV of the Fermi level the density of states, per eV and atom and averaged over about 0.1 eV, is highest (1.94) at +0.80 eV. Unaveraged, it is under 0.002, as in a gap or a very light band, from about −2.13 to −1.18 eV."]}, "run_times": {"this_property": ["Our DFT code, r²SCAN single point with density of states, 2 runs (10 atoms, 6×6×6 k-mesh, 10×10×10 k-mesh for the density of states): 88 s to 1.8 min each on 16 vCPUs (AMD EPYC).", "Of these, the runs added for the analysis of the shells (methods run: r²SCAN) used 29 vCPU-minutes.", "Of these, the runs added for the analysis of the Fermi level (methods run: r²SCAN) used 23 vCPU-minutes.", "A calculation may also rest on runs that weren't added for it."]}}